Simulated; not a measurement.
{"formula": "LiCmF4", "space_group": "I4_1/a", "property": "refractive index and optical absorption", "method": {"name": "r²SCAN by independent particles, moved to HSE06's gap, without excitons, local fields, phonons or spin–orbit coupling", "program": "dft", "known_error": "We have no test on magnets, and in our tests on 54 other crystals with direct gaps over 1.2 eV, it missed the refractive index measured below the gap by 3% on average."}, "notes": ["In a magnet one shift for all transitions is crude, and those within an ion's own shell, which colour many such crystals, are missing. If p, d or f levels of Cm form a band edge, spin–orbit coupling mixes them, which can brighten a weak or forbidden transition, though not one that parity forbids. r²SCAN misplaces the f levels of Cm, so the transitions from or to them are unreliable.", "Spin–orbit coupling, which is left out, narrows the band gap by an estimated 0.94 eV, and may move the onsets by as much.", "The onsets share the error of HSE06's gap. We have no test on such magnets, and in our tests on four magnetic dioxides of actinides HSE06 missed the measured gap by 0.3 eV on average.", "Coordinates of k are in the reciprocal axes of the conventional cell.", "The remaining notes are on the crystal's structure and ground state.", "Nearly all the compounds of Cm from which the hull is built are copies of like elements' compounds, so a missing competing phase is likelier than usual.", "The gap of a halide in r²SCAN is typically 25 to 35% too narrow, by our tests.", "With spin–orbit coupling a gap in r²SCAN is usually too narrow, so it needn't be nearer the real one than the gap without.", "r²SCAN can choose the wrong magnetic order, or give one to a crystal that really has none."], "structure": {"origin_choice": 2, "cell": {"a": 5.263, "c": 11.254}, "sites": [["Li", "4a", 0, 0.25, 0.125], ["Cm", "4b", 0, 0.25, 0.625], ["F", "16f", 0.155, 0.0259, 0.7957]], "relaxed_in": "r²SCAN", "starting_structure": "a guess, made by putting other elements into another crystal's structure, with its cell estimated from like compounds, by learned potentials and a fit to DFT's volumes"}, "values": {"refractive_index_at_long_wavelengths": 1.53, "electronic_permittivity": 2.34, "refractive_index_at_589_nm": 1.54, "refractive_index_at_589_nm_by_polarisation": {"across c": 1.53, "along c": 1.55}, "birefringence_at_long_wavelengths": 0.016, "birefringence_at_589_nm": 0.017, "abbe_number": 100, "onset_of_direct_absorption_at_1_per_μm_eV": 7.56, "onset_above_band_gap_eV": 0.05, "onset_of_direct_absorption_at_10_per_μm_eV": 7.81, "direct_absorption_at_589_nm_per_μm": 0, "efficiency_of_an_ideal_solar_cell_0.5_μm_thick_by_direct_absorption_percent": 0.0}, "ground_state": {"method": "r²SCAN", "program": "dft", "energy_above_hull_meV_per_atom": 18, "magnetic_order": "antiferromagnetic"}, "notes_on_the_results": {"notes": ["Every transition is moved up by 2.62 eV, which makes the least direct gap 7.56 eV, as in HSE06. The band gap in HSE06 is 7.51 eV, and without phonons nothing is absorbed between the two.", "The transition across r²SCAN's least direct gap, at a point near k = (0.2, 0.31, 1), is forbidden or nearly so: its Kane energy 2|p|²/m is under 0.01 eV. No transition at that point up to 3.0 eV higher has a mean Kane energy of 1 eV.", "The polarisations' onsets lie close together: their spread, from where one reaches 1 per μm to where all do, is 0.01 eV.", "Up to 15 eV, the mean ε₂, smoothed by 0.1 eV, has peaks of 0.36 at 7.9 eV, 1.9 at 9.7 eV, 2.0 at 10.6 eV and 2.4 at 11.7 eV.", "The remaining notes are on the crystal's structure and ground state.", "The crystal's relaxation began in space group C2/c with 12 atoms in the primitive cell, and ended within 0.03 Å of the higher symmetry of space group I4_1/a."]}, "run_times": {"this_property": ["HSE06 single point with band energies (12 atoms, 32 k-points, bands at 9 k-points, spin-polarised): 2.5 min on 16 vCPUs (Intel Xeon).", "r²SCAN single point with independent-particle optics, 2 runs (12 atoms, 245 k-points, spin-polarised): 39 s (1 k-point for the optics, 47 empty bands) and 6.3 min (59 empty bands, k·p interpolation between the k-points) on 16 vCPUs (Intel Xeon).", "Together these used 2.5 vCPU-hours."]}}